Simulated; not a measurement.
{"material": "Two layers of WSe₂, parallel, at +4% biaxial strain", "series": ["Two layers of WSe₂, parallel: the biaxial strain changes"], "method": "Plane-wave PAW DFT in VASP, with static nuclei and a dipole correction, for a free-standing stack. It's relaxed in r²SCAN+rVV10 at 380 eV and 12×12 k-points, and again in each of rev-vdW-DF2, optB86b-vdW and LDA, on that method's own lattice. The lattice is the lone layer's, with the stated strain (positive is tensile). HSE06-D3(BJ) gives single points on the r²SCAN+rVV10 structures, at 350 eV and 9×9 k-points. Levels are generalised Kohn–Sham ones, on the mesh and the lines of symmetry, or for HSE06 on its mesh and at the main method's edges and valleys. Spin–orbit coupling is left out unless it's named, and starts with spin were tried in r²SCAN+rVV10. Each layer's type of structure is assumed, and it may never have been made in that form. The whole upper layer is shifted along the cell's long diagonal, and at each shift only its mean place in the plane is held. Each stacking keeps its symmetry, which in the hollows is threefold. Barriers and stresses are read from a Fourier series through those energies and slopes. Real bilayers switch by moving their walls, so the barrier gives no coercive field. The FFT grids are set by hand, so that compared runs share them, and VASP warns wherever one is under its accurate size.", "definitions": "In the eclipsed stacking the facing anions lie over each other, and the hollow ones are a third and two thirds of the cell's long diagonal from it. A stacking's letters are its planes' sites from the bottom, with capitals for the anions and a space between layers. Two layers are parallel if the sites run the same way from the first plane of each to its second. The binding energy is against the layers alone on the same lattice, per area of one interface, and a spacing is between the facing planes of atoms. The potential's step is the electrostatic potential in the vacuum above less that below, and so is positive where the dipole points up. An electron's vacuum level is that much higher below than above. The polarisation is the dipole per area, which is ε₀ times the step. The moved electrons are those that cross the middle of a gap as the layers are put together.", "known_errors": ["Against measurements, r²SCAN+rVV10's mean absolute error, as a share of their mean, is 16% for the steps of BN's and four dichalcogenides' parallel stacks of 2 to 6 layers (chiefly Wang et al., arXiv:2108.07659, and Cao et al., arXiv:2407.20303; 14 values, mostly too low; 18% in changes between like cases, with 13 of 16 the right way; mark met); 2.8% for a BN bilayer's steps up to 1.7 GPa (arXiv:2609.30491; 5 values, mostly too high; 13% in changes between like cases, with 10 of 10 the right way; mark met); 6% for the splittings at K between the layers of WSe₂ (2 values; 36% in changes between like cases, with 1 of 1 the right way; mark met); 7% for bilayers' shear modes (10 values, mostly too low; 29% in changes between like cases, with 4 of 4 the right way; mark met); 6% for their breathing modes (7 values, mostly too low; 48% in changes between like cases, with 5 of 5 the right way; mark met); 51% for a shear wall's width in WS₂ (Weston et al., arXiv:1911.12664, who don't define it; 1 value, too high; mark missed); 0.3% for hexagonal layers' lattice constants, against their bulk crystals' (11 values, mostly too high; 2.2% in changes between like cases, with 53 of 53 the right way; mark met); 1.6% for the distances between layers' middles, against their bulk crystals' (13 values, mostly too high; 3.4% in changes between like cases, with 67 of 67 the right way; mark met). The marks are our own, and were set beforehand.", "Barriers and binding energies weren't checked against measurements. In an early sample of these bilayers, the bridge's energy differs from the RPA's by 6% (40 cases, and 30% at worst) in r²SCAN+rVV10, and by 77% (40 cases, mostly above, and 124% at worst) in HSE06-D3(BJ). Neither the RPA nor HSE06-D3(BJ) has its own spacings, on which that energy depends steeply.", "The LDA has no long-range dispersion. Its binding energies in an early sample of bilayers differ from r²SCAN+rVV10's by 34% (144 cases, mostly below, and 50% at worst).", "In an early sample, Quantum ESPRESSO differs from VASP by 7% (47 cases, mostly below, and at worst −9.9 against +1.9 mV) in the step, and 11% (56 cases, mostly below, and 18% at worst) in the bridge's energy. Each such percentage is the sum of the differences' sizes over the sum of the values'. A later case can differ by more than the sample's worst.", "A Janus layer's own step differs between the codes through Quantum ESPRESSO's potentials, which were made for PBE. In one MoSSe layer its step is 11% under VASP's with PseudoDojo's and 5% over with SG15's, while harder potentials move VASP's by under 2%.", "Band edges and gaps weren't checked against measurements. These methods' gaps, HSE06's included, are usually under a free layer's quasiparticle gap."], "layers_from_the_bottom": [{"layer": "WSe₂", "structure": "trigonal prismatic (H)", "r²SCAN+rVV10": {"own_lattice_constant_A": 3.303, "strain_percent": 4.0, "size_of_its_own_step_V": 0.0}}], "symmetry": "The two hollow stackings are each other's mirror images, with the same energy and opposite dipoles. So only the first is listed, and the bridge and the eclipsed stacking have no vertical dipole.", "lattice_constant_A": {"r²SCAN+rVV10": 3.435, "rev-vdW-DF2": 3.431, "optB86b-vdW": 3.429, "LDA": 3.383}, "binding_energy_in_the_lower_hollow_meV_per_A2": {"r²SCAN+rVV10": 20.36, "LDA": 13.22}, "stackings": {"first hollow": {"sites": "AbA BcB", "spacing_A": {"r²SCAN+rVV10": 3.22, "rev-vdW-DF2": 3.116, "optB86b-vdW": 3.129, "LDA": 2.997}, "potential's_step_mV": {"r²SCAN+rVV10": -60.8, "rev-vdW-DF2": -68.3, "optB86b-vdW": -65.8, "LDA": -86.4, "HSE06-D3(BJ)": -57.4}, "upward_force_left_on_the_upper_layer_eV_per_A_per_cell": {"HSE06-D3(BJ)": -0.159}, "electrons_moved_up_1e12_per_cm2": {"r²SCAN+rVV10": [1.9]}, "rise_of_the_mean_potential_at_the_atoms_between_the_layers_mV": {"r²SCAN+rVV10": -60.2, "rev-vdW-DF2": -67.6, "rev-vdW-DF2 with spin–orbit coupling": -66.6, "optB86b-vdW": -65.0, "LDA": -85.4, "HSE06": -57.0}, "shear_mode_of_rigid_layers_per_cm": {"r²SCAN+rVV10": 14.6, "optB86b-vdW": 15.5, "LDA": 17.5}, "breathing_mode_of_rigid_layers_per_cm": {"r²SCAN+rVV10": 25.0, "rev-vdW-DF2": 26.2, "optB86b-vdW": 25.9, "LDA": 27.3}, "gap_eV": {"r²SCAN+rVV10": 0.706, "rev-vdW-DF2": 0.684, "rev-vdW-DF2 with spin–orbit coupling": 0.617, "optB86b-vdW": 0.705, "LDA": 0.653, "HSE06": 1.026}, "valence_and_conduction_edges_against_the_vacuum_above_eV": {"r²SCAN+rVV10": [-5.064, -4.358], "rev-vdW-DF2": [-5.071, -4.387], "rev-vdW-DF2 with spin–orbit coupling": [-5.037, -4.42], "optB86b-vdW": [-5.032, -4.327], "LDA": [-5.029, -4.376], "HSE06": [-5.24, -4.214]}, "their_places": {"r²SCAN+rVV10": ["Γ, with 45% and 55% on the layers from the bottom", "K, with 100% and 0% on the layers from the bottom"], "rev-vdW-DF2 with spin–orbit coupling": ["Γ, with 45% and 55% on the layers from the bottom", "K, with 100% and 0% on the layers from the bottom"], "HSE06": ["Γ, with 45% and 55% on the layers from the bottom", "K, with 100% and 0% on the layers from the bottom"]}, "splitting_of_the_top_two_filled_levels_at_K_meV": {"r²SCAN+rVV10": 68.0, "rev-vdW-DF2": 78.0, "rev-vdW-DF2 with spin–orbit coupling": 77.0, "optB86b-vdW": 74.0, "LDA": 100.0, "HSE06": 64.0}}, "bridge": {"sites": "midway between the hollows", "energy_over_the_first_hollow_meV_per_cell": {"r²SCAN+rVV10": 17.11, "LDA": 22.33, "HSE06-D3(BJ)": 30.9}, "spacing_A": {"r²SCAN+rVV10": 3.328, "LDA": 3.145}, "upward_force_left_on_the_upper_layer_eV_per_A_per_cell": {"HSE06-D3(BJ)": -0.145}}, "eclipsed": {"sites": "AbA AbA", "energy_over_the_first_hollow_meV_per_cell": {"r²SCAN+rVV10": 79.8, "LDA": 82.72, "HSE06-D3(BJ)": 153.98}, "spacing_A": {"r²SCAN+rVV10": 3.892, "rev-vdW-DF2": 3.793, "optB86b-vdW": 3.798, "LDA": 3.801}, "upward_force_left_on_the_upper_layer_eV_per_A_per_cell": {"HSE06-D3(BJ)": -0.118}}}, "sliding_between_the_hollows": {"change_in_the_step_from_the_first_to_the_second_mV": {"r²SCAN+rVV10": 121.6, "rev-vdW-DF2": 136.5, "optB86b-vdW": 131.7, "LDA": 172.9, "HSE06-D3(BJ)": 114.8}, "half_the_change_in_polarisation_pC_per_m": {"r²SCAN+rVV10": 0.538, "rev-vdW-DF2": 0.604, "optB86b-vdW": 0.583, "LDA": 0.765, "HSE06-D3(BJ)": 0.508}, "methods_agree_on_that_change's_sign": "yes", "barrier_from_the_lower_hollow_meV_per_cell": {"r²SCAN+rVV10": 17.11, "LDA": 22.33}, "barrier_from_the_lower_hollow_meV_per_A2": {"r²SCAN+rVV10": 1.674, "LDA": 2.254}, "largest_shear_stress_out_of_the_lower_hollow_MPa": {"r²SCAN+rVV10": 426.0, "LDA": 591.0}}, "lone_wall_between_opposite_domains": {"model": "These are worked out from each method's sliding curve and the layer's stiffness, by the continuum Frenkel–Kontorova model of two flat sheets that share the strain, and not from a cell with a wall in it. A shear wall runs along the slip, and a tensile one across it. The width is the slip over its steepest gradient.", "layer's_C11_and_C12_N_per_m": {"r²SCAN+rVV10": [99.5, 20.7], "rev-vdW-DF2": [92.6, 17.8], "optB86b-vdW": [93.3, 18.0], "LDA": [98.9, 18.9]}, "shear_wall's_energy_eV_per_nm": {"r²SCAN+rVV10": 0.848, "optB86b-vdW": 0.874, "LDA": 0.988}, "shear_wall's_width_nm": {"r²SCAN+rVV10": 3.8, "optB86b-vdW": 3.53, "LDA": 3.25}, "tensile_wall's_energy_eV_per_nm": {"r²SCAN+rVV10": 1.348, "optB86b-vdW": 1.376, "LDA": 1.553}, "tensile_wall's_width_nm": {"r²SCAN+rVV10": 6.04, "optB86b-vdW": 5.56, "LDA": 5.11}}, "r²SCAN+rVV10_along_the_long_diagonal": {"shift_from_the_eclipsed_stacking_A": [0.0, 0.992, 1.983, 2.479, 2.975], "energy_meV_per_cell": [79.8, 51.09, 0.0, 9.72, 17.11], "spacing_A": [3.892, 3.608, 3.22, 3.284, 3.328], "potential's_step_mV": [0.0, -9.8, -60.8, -39.1, 0.0]}, "r²SCAN+rVV10_structure_in_the_first_hollow": {"cell_A": [[2.9751, -1.7176, 0.0], [2.9751, 1.7176, 0.0], [0.0, 0.0, 24.0]], "fractional_positions": {"Se": "0.0000 0.0000 0.2977; 0.0000 0.0000 0.4329; 0.3333 0.3333 0.5671; 0.3333 0.3333 0.7023", "W": "0.3333 0.3333 0.3653; 0.6667 0.6667 0.6347"}}, "run_times": ["r²SCAN+rVV10 relaxation in VASP, 8 runs (3 to 6 atoms): 34 to 191 s each on 8 vCPUs (AMD EPYC, Intel Xeon).", "r²SCAN+rVV10 relaxation in VASP, 4 runs (6 atoms): 206 to 276 s each on 16 vCPUs (AMD EPYC).", "r²SCAN+rVV10 single point and bands in VASP (6 atoms): 111 s on 16 vCPUs (AMD EPYC).", "r²SCAN+rVV10 single points in VASP (6 atoms): 353 s on 8 vCPUs (AMD EPYC).", "rev-vdW-DF2 relaxation in VASP, 10 runs (3 to 6 atoms): 32 to 267 s each on 8 vCPUs (AMD EPYC, Intel Xeon).", "rev-vdW-DF2 single point and bands in VASP (6 atoms): 70 s on 8 vCPUs (AMD EPYC).", "rev-vdW-DF2 single point and bands with spin–orbit coupling in VASP (6 atoms): 243 s on 16 vCPUs (AMD EPYC).", "rev-vdW-DF2 single points in VASP (6 atoms): 137 s on 8 vCPUs (AMD EPYC).", "optB86b-vdW relaxation in VASP, 10 runs (3 to 6 atoms): 37 to 289 s each on 8 vCPUs (AMD EPYC, Intel Xeon).", "optB86b-vdW single point and bands in VASP (6 atoms): 116 s on 8 vCPUs (AMD EPYC).", "optB86b-vdW single points in VASP (6 atoms): 275 s on 8 vCPUs (AMD EPYC).", "LDA relaxation in VASP, 10 runs (3 to 6 atoms): 21 to 234 s each on 8 vCPUs (AMD EPYC, Intel Xeon).", "LDA single point and bands in VASP (6 atoms): 98 s on 8 vCPUs (AMD EPYC).", "LDA single points in VASP (6 atoms): 174 s on 8 vCPUs (AMD EPYC).", "HSE06-D3(BJ) single point in VASP, 3 runs (6 atoms): 401 to 898 s each on 32 vCPUs (AMD EPYC).", "r²SCAN+rVV10 single points with spin in VASP (6 atoms): 594 s on 8 vCPUs (Intel Xeon).", "r²SCAN+rVV10 single points of the layers, together and alone, in VASP (6 atoms): 250 s on 8 vCPUs (AMD EPYC)."]}